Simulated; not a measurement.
{"formula": "Ru(NH3)4(HSO3)2", "space_group": "P2_1/c", "property": "effective masses", "method": {"name": "r²SCAN+rVV10 without spin–orbit coupling or phonons, as the bare bands' conductivity masses, averaged over each edge's carriers at 300 K", "program": "The DFT code and BoltzTraP2 26.3.1"}, "notes": ["A carrier's mass is the harmonic mean over directions.", "The distance to the next band is the least at one k-point, among the states within 0.1 eV of the edge.", "A density-of-states mass gives the effective density of states at 300 K, and can lie under the conductivity mass where a band isn't parabolic.", "Values are capped at 50 mₑ. A heavier mass is only rough, and the interpolation's noise can make it far too light.", "Coordinates of k are in the reciprocal axes of the conventional cell.", "The remaining notes are on the crystal's structure and ground state.", "In a crystal of molecules, the gap in r²SCAN+rVV10 was typically 35 to 45% narrower than by G₀W₀ in our tests."], "caution": "Some of these results are doubtful; see the notes after them.", "structure": {"cell": {"a": 6.148, "b": 6.864, "c": 11.573, "beta": 115.68}, "sites": [["Ru", "2a", 0, 0, 0], ["O", "4e", 0.0507, 0.0956, 0.6425], ["O", "4e", 0.2998, 0.7175, 0.3726], ["O", "4e", 0.3217, 0.6103, 0.0575], ["N", "4e", 0.1735, 0.1878, 0.9176], ["N", "4e", 0.3162, 0.0082, 0.1786], ["H", "4e", 0.0906, 0.1814, 0.3845], ["H", "4e", 0.1776, 0.1194, 0.8404], ["H", "4e", 0.2234, 0.5327, 0.0903], ["H", "4e", 0.3299, 0.1367, 0.2251], ["H", "4e", 0.3469, 0.2193, 0.9808], ["H", "4e", 0.3204, 0.5982, 0.7415], ["H", "4e", 0.4711, 0.501, 0.6673], ["S", "4e", 0.1412, 0.7398, 0.9358]], "relaxed_in": "r²SCAN+rVV10", "starting_structure": "a measured one from the Crystallography Open Database"}, "values": {"electron_mass_mₑ": 0.61, "electron_masses_by_direction_mₑ": {"along b": 0.52, "at 8° from a": 0.61, "at 8° from the normal to the ab plane": 0.73}, "electron_density_of_states_mass_mₑ": 0.6, "effective_density_of_conduction_states_at_300_K_per_cm3": 1.2e+19, "conduction_bottom_at": "Γ", "distance_to_the_next_conduction_band_eV": 0.57, "hole_mass_mₑ": "over 50", "hole_masses_by_direction_mₑ": {"at 5° from the normal to the bc plane": "over 50", "along b": "over 50", "at 5° from c": "over 50"}, "hole_density_of_states_mass_mₑ": 34, "effective_density_of_valence_states_at_300_K_per_cm3": 4.9e+21, "valence_top_at": "zone-boundary point k = (0.5, 0, 0)", "distance_to_the_next_valence_band_eV": 0.0}, "ground_state": {"method": "r²SCAN+rVV10", "program": "dft", "energy_above_hull_meV_per_atom": 64, "magnetic_order": "none"}, "notes_on_the_results": {"notes": ["Holes, whose edge lies at the zone-boundary point k = (0.5, 0, 0): 140 mₑ at 5° from the normal to the bc plane, 150 along b and 310 at 5° from c, with a harmonic mean of 180. Their density-of-states mass, with all bands and valleys, is 33.8 mₑ. At the edge's own wavevector, the next band lies 0.04 eV lower. Among the states within 0.1 eV of the edge, that vertical distance falls to zero."], "on_the_method": {"known_error": "We have no test on crystals of molecules or on bands as narrow as its holes', whose masses depend strongly on the functional, and whose real carriers often hop as small polarons."}}, "run_times": {"this_property": ["r²SCAN+rVV10 single point with band energies, 5 runs (54 atoms, 24 k-points): from 11 s (bands at 171 k-points) to 65 s (bands at 320 k-points) on 16 vCPUs, summing to 2.9 min.", "BoltzTraP2, band interpolation and Boltzmann transport (54 atoms, 4 bands, 272 irreducible k-points): 4 s on 4 vCPUs (Intel Xeon).", "Together these used 47 vCPU-minutes."]}}